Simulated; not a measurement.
{"material": "amorphous Hf₄₇Si₃₁Zr₂₂ oxynitride with 33% N", "nominal_atomic_percent": {"Hf": 17.3, "N": 20.85, "O": 42.34, "Si": 11.41, "Zr": 8.1}, "how_its_cells_were_made": "The learned potential PET-MAD-S 1.6 cooled 6 melts of about 99 atoms (starting temperature 4200 to 4400 K) at 93 to 97 K/ps, with its pressure corrected to DFT's, to 45% of their starting temperature, and then to 300 K in a few ps. VASP, in r²SCAN+rVV10 without spin, then relaxed each glass's atoms and volume at 0 K. Springs kept the hot anions from pairing. So fast a quench leaves more disorder than a real glass has, and the composition may really crystallise or unmix.", "cell": "Number 4 of 6. One cell's values scatter about the glass's.", "atoms_in_the_cell": {"Hf": 16, "N": 20, "O": 40, "Si": 11, "Zr": 8}, "structure": {"method": "A learned potential's quench, last relaxed in r²SCAN+rVV10 by our DFT code.", "cubic_cell_side_angstrom": 10.53, "positions_angstrom": {"Hf": [[10.5, 6.39, 8.5], [8.12, 3.42, 3.67], [9.1, 3.98, 10.51], [0.62, 2.78, 5.39], [3.3, 6.47, 8.9], [8.41, 0.67, 5.61], [1.97, 3.41, 10.13], [2.78, 10.46, 4.06], [5.7, 0.65, 2.25], [7.69, 1.03, 10.46], [4.02, 8.17, 1.59], [5.23, 9.86, 7.86], [3.17, 3.21, 2.5], [3.02, 7.61, 6.12], [1.78, 9.0, 8.89], [5.43, 2.28, 5.02]], "N": [[2.19, 4.63, 1.27], [8.4, 2.4, 9.12], [7.37, 2.65, 5.57], [8.63, 6.91, 5.21], [1.73, 0.9, 5.48], [6.21, 7.49, 5.04], [1.65, 7.18, 7.58], [1.27, 3.32, 3.42], [3.78, 8.43, 8.05], [9.82, 9.79, 5.12], [8.1, 7.85, 2.88], [3.06, 2.03, 0.81], [9.79, 4.3, 4.9], [4.1, 1.33, 3.53], [10.19, 8.89, 1.86], [1.74, 10.16, 0.12], [4.38, 4.18, 4.14], [2.81, 7.45, 0.1], [0.18, 2.54, 0.04], [6.94, 5.21, 3.43]], "O": [[9.51, 4.61, 8.4], [6.7, 8.42, 7.39], [4.2, 9.28, 5.3], [4.92, 4.21, 1.68], [5.11, 5.56, 9.08], [2.36, 8.83, 2.51], [2.36, 3.67, 6.12], [4.18, 5.81, 6.83], [6.86, 5.58, 6.91], [9.68, 4.19, 2.26], [10.5, 8.2, 9.35], [8.73, 7.2, 7.71], [8.53, 0.01, 7.46], [4.82, 1.03, 6.67], [4.36, 10.12, 0.86], [1.24, 0.47, 2.64], [1.72, 5.24, 9.18], [4.65, 6.59, 2.56], [9.33, 10.5, 9.96], [4.73, 3.66, 6.52], [5.27, 9.23, 3.02], [5.89, 1.8, 0.52], [0.77, 10.14, 7.56], [3.63, 0.48, 8.98], [6.52, 2.2, 3.22], [7.24, 4.57, 0.26], [6.56, 10.22, 9.29], [9.5, 1.76, 3.97], [1.49, 2.25, 8.3], [6.61, 10.37, 4.91], [8.51, 2.28, 1.42], [9.74, 2.11, 6.74], [7.54, 10.24, 1.67], [10.13, 5.8, 0.03], [6.34, 3.62, 8.28], [3.82, 3.32, 9.04], [2.67, 6.03, 4.97], [7.98, 8.2, 0.11], [1.62, 8.82, 5.21], [0.52, 6.26, 3.12]], "Si": [[5.69, 9.02, 4.6], [7.4, 6.78, 3.97], [3.53, 4.75, 5.55], [1.1, 9.68, 1.63], [5.3, 5.14, 3.0], [0.15, 4.7, 3.51], [3.22, 0.53, 0.08], [0.74, 10.08, 5.91], [5.5, 4.89, 7.57], [8.46, 8.79, 1.54], [7.45, 7.15, 6.48]], "Zr": [[10.49, 2.08, 2.1], [1.22, 6.3, 1.07], [10.19, 1.34, 8.72], [5.6, 3.72, 10.33], [8.37, 8.92, 8.82], [3.32, 2.19, 7.52], [9.9, 8.02, 4.03], [8.18, 3.55, 7.33]]}}, "density": {"method": "The volume that VASP's r²SCAN+rVV10 gave after the learned potential's quench.", "known_error": "It was 4% from the measured density (root mean square) in 45 oxide glasses and dense films.", "g_per_cm3": 6.85}, "thermal_conductivity": {"method": "Calculated by the harmonic theory of Allen and Feldman, in r²SCAN+rVV10 without spin, by our plane-wave PAW DFT code. That relaxed the cell's atoms again at its volume, to 0.003 eV/Å, and found its force constants by perturbation theory, at 500 eV and Γ. They were interpolated to 4×4×4 wavevectors, with the long-ranged forces of the Born charges. A mode's diffusivity sums its couplings to the others by the heat flux, and we gave that sum's delta function a Gaussian's standard deviation of 1.4 meV, which is four spacings of the lower half of the modes. The modes have Bose–Einstein statistics, and the structure is frozen at every temperature. Anharmonicity, the long free paths of sound waves, any electrons' heat and a film's interfaces are left out.", "known_error": "It usually reads low, and it failed its check on films. For about 55 bulk oxide glasses at room temperature, it gave a median 0.8 of the measured value, and 0.65 to 1.1 for eight in ten. About a quarter of those were measured as diffusivities, which we multiplied by our own heat capacities. For 19 oxide and nitride films the median was 0.8 too, but that range was 0.5 to 1.6, and it predicted the changes between one laboratory's films no better than assuming none. In–Zn and In–Ga–Zn oxides read 0.45 to 0.75, and no oxide of Hf or Zr could be checked. Other temperatures are nearly unchecked, and the cold values can be much lower still, as Si₃N₄'s was at 100 K.", "at_300_k_w_per_m_k": 0.773, "along_x_y_and_z_at_300_k_w_per_m_k": [0.805, 0.721, 0.795], "by_temperature_w_per_m_k": {"100 K": 0.355, "150 K": 0.5, "200 K": 0.616, "250 K": 0.706, "300 K": 0.773, "400 K": 0.863, "500 K": 0.916, "600 K": 0.949}}, "dielectric_response": {"method": "Perturbation theory in r²SCAN+rVV10 by our DFT code, on a shifted 2×2×2 mesh, with the ions' part from the harmonic modes at Γ. One soft mode can dominate that part in a cell.", "known_error": "These weren't themselves checked against measurements. In 356 oxide cells both constants were a median 2% above those of a method in VASP, whose static constant erred by about 25% against measured oxides. That one was 1.6 to 1.8 times too high for five of nine films with much La or Zr, and only 0.4 to 0.6 of the four highest measured constants, those of Nb₂O₅, SrTa₂O₆, LaLuO₃ and a bismuth borate.", "electronic_dielectric_constant": 4.76, "static_dielectric_constant": 17.3, "mean_born_charges_e": {"Hf": 4.83, "N": -2.88, "O": -2.45, "Si": 3.54, "Zr": 4.91}}, "run_times": ["r²SCAN+rVV10 relaxation, perturbation theory with a field and Allen–Feldman sums in our DFT code (95 atoms): 471 s on 16 vCPUs (AMD EPYC)."]}